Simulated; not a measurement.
{"formula": "La12Co5Ni", "space_group": "C2/m", "property": "electric field gradients and quadrupole couplings", "method": {"name": "r²SCAN+rVV10", "program": "our DFT code", "known_error": "These runs use our DFT code's usual PAW data, as the ground state did."}, "notes": ["The gradients are for atoms at rest. Vzz is the tensor's principal value of largest size. A coupling is the size of eQVzz/h, for the isotope's tabulated quadrupole moment Q (Stone, IAEA, INDC(NDS)-0833, 2021). A site's number counts its element's sites in the structure's order.", "The gradients are those of the magnetic state, whose order, uneven filling of the orbitals or slight distortion can give a site a gradient or an asymmetry that the structure's symmetry forbids. Where it makes a site's atoms differ, the largest is given. An NQR line leaves out the hyperfine field of that order, which would split it.", "The remaining notes are on the crystal's structure and ground state.", "r²SCAN puts the magnetic metals Cr, Fe and Co too low in energy beside many of their compounds, so one that has been made can seem unstable, most of all where that element is among its competing phases."], "caution": "Some of these results are doubtful; see the notes after them.", "values": {"sites": {"La1": {"Vzz_1e21_V_per_m2": 6.28, "asymmetry": 0.31, "isotope": "139La", "quadrupole_coupling_size_MHz": 31.3, "highest_NQR_line_MHz": 6.64}, "La2": {"Vzz_1e21_V_per_m2": 5.13, "asymmetry": 0.05, "isotope": "139La", "quadrupole_coupling_size_MHz": 25.6, "highest_NQR_line_MHz": 5.48}, "La3": {"Vzz_1e21_V_per_m2": 5.3, "asymmetry": 0.05, "isotope": "139La", "quadrupole_coupling_size_MHz": 26.4, "highest_NQR_line_MHz": 5.66}, "La4": {"Vzz_1e21_V_per_m2": 6.06, "asymmetry": 0.29, "isotope": "139La", "quadrupole_coupling_size_MHz": 30.2, "highest_NQR_line_MHz": 6.41}, "Co1": {"Vzz_1e21_V_per_m2": -0.59, "asymmetry": 0.35, "Vzz_axis": "along c", "isotope": "59Co", "quadrupole_coupling_size_MHz": 5.96, "highest_NQR_line_MHz": 1.26}, "Co2": {"Vzz_1e21_V_per_m2": 1.02, "asymmetry": 0.68, "Vzz_axis": "towards a neighbouring La", "isotope": "59Co", "quadrupole_coupling_size_MHz": 10.3, "highest_NQR_line_MHz": 2.1}, "Co3": {"Vzz_1e21_V_per_m2": -0.57, "asymmetry": 0.34, "Vzz_axis": "towards a neighbouring La", "isotope": "59Co", "quadrupole_coupling_size_MHz": 5.75, "highest_NQR_line_MHz": 1.22}, "Ni": {"Vzz_1e21_V_per_m2": -1.11, "asymmetry": 0.39, "isotope": "61Ni", "quadrupole_coupling_size_MHz": 4.33, "highest_NQR_line_MHz": 2.22}}}, "structure": {"cell": {"a": 7.014, "b": 12.264, "c": 12.748, "beta": 99.5}, "sites": [["La", "4i", 0.1901, 0, 0.6159], ["La", "4i", 0.3684, 0, 0.1168], ["La", "8j", 0.1339, 0.1662, 0.8858], ["La", "8j", 0.2015, 0.329, 0.6158], ["Co", "2a", 0, 0, 0], ["Co", "4g", 0, 0.3339, 0], ["Co", "4h", 0, 0.1664, 0.5], ["Ni", "2d", 0, 0.5, 0.5]], "relaxed_in": "r²SCAN+rVV10", "starting_structure": "a calculated one from the Alexandria database"}, "ground_state": {"method": "r²SCAN+rVV10", "program": "our DFT code", "energy_above_hull_meV_per_atom": 120, "magnetic_order": "ferromagnetic"}, "notes_on_the_results": {"notes": ["At Co1, a coarser mesh of k-points changes the gradient by 8%.", "At Co2, a coarser mesh of k-points changes the gradient by 5%.", "At Co3, a coarser mesh of k-points changes the gradient by 12%.", "By Löwdin's projections in our DFT code, Co1's d orbitals hold 8.03 electrons, and dxy + dx²−y² − (dxz + dyz)/2 − dz² is −0.03, with z along the axis of Vzz; Co2's d orbitals hold 8.03 electrons, and dxy + dx²−y² − (dxz + dyz)/2 − dz² is +0.01, with z along the axis of Vzz; Co3's d orbitals hold 8.00 electrons, and dxy + dx²−y² − (dxz + dyz)/2 − dz² is 0.00, with z along the axis of Vzz. These counts move charge from anions to cations, so they compare only between sites with like neighbours, and to about 0.03 electron. A positive imbalance makes Vzz more positive, but uneven p orbitals, which aren't counted, often outweigh it.", "The gradient at Ni is less sure than the known error says. In our repeats of gradients over 0.3 × 10²¹ V/m² that passed our other checks, our DFT code's and VASP's sizes differed by over a quarter at 17 of 48 sites of Ni, against 4% of the sites of most other elements.", "At La1, La2, La3, La4 and Ni, a coarser mesh of k-points may change the gradient by up to a quarter, or by 0.04 × 10²¹ V/m² where it is small.", "The remaining notes are on the crystal's structure and ground state.", "DFT often gives a metal weak moments that the real one lacks, so this one's may not be real."]}, "run_times": {"this_property": ["Our DFT code, r²SCAN+rVV10 single point with electric field gradients (18 atoms, 405 k-points, spin-polarised): 10 min on 16 vCPUs (Intel Xeon).", "Our DFT code, r²SCAN+rVV10 single point with electric field gradients on a coarser k-mesh as a check (18 atoms, 196 k-points, spin-polarised): 4.0 min on 16 vCPUs (Intel Xeon).", "Our DFT code, r²SCAN+rVV10 single point, 2 runs (18 atoms, 196 k-points, spin-polarised): 3.4 to 7.2 min each on 16 vCPUs.", "Together these used 6.6 vCPU-hours."]}}